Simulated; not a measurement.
{"formula": "NpBr4F", "space_group": "I4/m", "property": "relaxed structure and formation energy", "method": {"name": "r²SCAN+rVV10", "program": "dft", "known_error": "On compounds of Pa to Cm in our tests, with or without rVV10, it missed over 50 measured formation enthalpies by 0.07 to 0.08 eV per atom and 147 volumes by 2.2% on average."}, "notes": ["A learned potential took the relaxation's first steps, and DFT finished it. No distortion of lower symmetry was looked for, except any that an order of spins or orbitals brings, so the crystal may be unstable against one.", "The values with spin–orbit coupling rest on a further run, with no atom moved and the spins started along c. All the others leave it out. With Pa to Cm we haven't tested the coupling's effect on the formation energy against measurement, and it can differ much between functionals and between programs.", "The hull is built from a list of measured and predicted phases of these elements, in the same method. Most of those were relaxed by a learned potential and then loosely by DFT, which in a few left the potential's cell as it was.", "In our tests the cohesive energies of Th to Cm missed by up to 1 eV per atom.", "The formation energy is relative to α-Np, solid Br₂ and F₂ molecules.", "Our list of phases has no other structure of this formula, so none was compared.", "A partly filled 5f shell has several states in r²SCAN, and a calculation can end in one that is up to 0.1 eV per atom above the lowest, with another gap and another ranking of the magnetic orders.", "The moments on neptunium are the spins alone, without the orbital moment, which opposes the spin and is usually as large or larger. The real moments on neptunium, and their order, may be quite different, or they may vanish.", "Neptunium has no stable isotope, so this crystal is radioactive.", "r²SCAN+rVV10 can choose the wrong magnetic order, or give one to a crystal that really has none."], "caution": "Some of these results are doubtful; see the notes after them.", "structure": {"cell": {"a": 9.21, "c": 4.462}, "sites": [["Np", "2a", 0, 0, 0], ["Br", "8h", 0.0749, 0.2755, 0], ["F", "2b", 0, 0, 0.5]], "relaxed_in": "r²SCAN+rVV10", "before_relaxation": {"source": "a calculated one from the Alexandria database", "space_group": "I4/m", "cell": {"a": 10.194, "c": 4.483}, "sites": [["Np", "2a", 0, 0, 0], ["Br", "8h", 0.0627, 0.2516, 0], ["F", "2b", 0, 0, 0.5]]}}, "values": {"formation_energy_eV_per_atom": -1.768, "energy_above_hull_meV_per_atom": 63, "cohesive_energy_eV_per_atom": 3.72, "band_gap_eV": 0.92, "gap_is_direct": false, "least_direct_gap_eV": 1.01, "density_g_per_cm3": 5.05, "volume_Å3_per_atom": 31.54, "magnetic_order": "ferromagnetic", "kind_of_order_is_decided_in_this_method": false, "net_moment_μB_per_formula_unit": 2.0, "formation_energy_with_spin_orbit_eV_per_atom": -1.786, "band_gap_with_spin_orbit_eV": 0.9, "dimensions_of_bonding": 1, "is_polar": false, "nearest_neighbours_Å": {"Np–F": 2.23, "Np–Br": 2.63}, "neighbours": {"Np": "2 F at 2.23 Å (180° apart) and 4 Br at 2.63 Å [NpF₂Br₄ octahedron]", "Br": "1 Np at 2.63 Å", "F": "2 Np at 2.23 Å (180° apart)"}, "lowest_mixture_of_other_formulas": [{"formula": "NpBr4", "space_group": "I4_1/a", "share_of_atoms": 0.625, "formation_energy_eV_per_atom": -1.599, "structure_is_by_analogy": true}, {"formula": "NpF4", "space_group": "C2/c", "share_of_atoms": 0.208, "formation_energy_eV_per_atom": -3.992, "structure_is_from": "the Materials Project"}, {"formula": "Br2", "share_of_atoms": 0.167}], "energy_above_that_mixture_meV_per_atom": 63}, "notes_on_the_results": {"notes": ["Through its 4 Br and 2 F, Np shares corners with 2 Np (Np–F–Np 180°).", "The strongest bonds, judged by their lengths, form chains, and the shortest contact between those is Br–Br at 3.81 Å.", "The magnetic order is undecided, since an order that lay near or below parallel spins in rougher runs has no final run on this structure.", "A distortion to a lower symmetry shifts atoms by up to 0.02 Å, which is averaged out in the structure that is given.", "The band gap is indirect, from a point near k = (0.23, 0.55, 0) to the zone-boundary point k = (0.5, 0.5, 0). Both edges of the gap belong to the majority spin. The least direct gap within one spin lies at the zone-boundary point k = (0.5, 0.5, 0). r²SCAN puts the filled 5f levels of neptunium too high and the empty ones too low, so the real gap may be much wider than r²SCAN's, as it was by 1.5 to 2 eV in our tests of three dioxides. Here k is in the reciprocal axes of the conventional cell."]}, "run_times": {"relaxation_and_ground_state": ["The learned potential PET-OMat, first guess at the structure, which DFT may not use (6 atoms): 12 s on 4 vCPUs (Intel Xeon).", "r²SCAN+rVV10 single point, 8 runs (6 atoms): from 10 s (160 k-points, light settings) to 85 s (45 k-points, spin-polarised) on 4 vCPUs, summing to 5.6 min.", "r²SCAN+rVV10 single point, 11 runs (spin-polarised): from 14 s (12 atoms, 80 k-points, light settings) to 1.8 min (12 atoms, 96 k-points, light settings) on 16 vCPUs, summing to 5.9 min.", "r²SCAN+rVV10 relaxation, 9 runs (spin-polarised): from 26 s (6 atoms, 192 k-points, 2 steps) to 14 min (12 atoms, 36 k-points, 12 steps) on 16 vCPUs, summing to 43 min.", "r²SCAN+rVV10 single point with band energies, 4 runs (6 atoms, spin-polarised): from 15 s (80 k-points, bands at 20 k-points) to 50 s (196 k-points, bands at 61 k-points) on 16 vCPUs, summing to 2.4 min.", "r²SCAN+rVV10+SOC single point with band energies (6 atoms, 80 k-points, bands at 20 k-points): 99 s on 16 vCPUs (AMD EPYC).", "Together these used 14 vCPU-hours."]}}